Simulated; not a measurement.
{"formula": "TlPuCl5", "space_group": "C2/c", "property": "band gap", "method": {"name": "HSE06, without phonons or spin–orbit coupling", "program": "dft", "known_error": "We have no test on such magnets, and in our tests on four magnetic dioxides of actinides HSE06 missed the measured gap by 0.3 eV on average."}, "notes": ["The least direct gap is taken within one spin.", "Spin–orbit coupling, which is left out, splits a partly filled f shell, and may change this gap markedly.", "Coordinates of k are in the reciprocal axes of the conventional cell.", "The remaining notes are on the crystal's structure and ground state.", "A partly filled 5f shell has several states in r²SCAN, and a calculation can end in one that is up to 0.1 eV per atom above the lowest, with another gap and another ranking of the magnetic orders.", "r²SCAN puts the filled 5f levels of plutonium too high and the empty ones too low, so the real gap may be much wider than r²SCAN's, as it was by 1.5 to 2 eV in our tests of three dioxides.", "r²SCAN+rVV10 can choose the wrong magnetic order, or give one to a crystal that really has none."], "caution": "The crystal's structure or ground state is in some doubt; see the notes after the results.", "values": {"band_gap_eV": 2.2, "gap_type": "indirect", "valence_top_at": "Γ", "conduction_bottom_at": "zone-boundary point k = (0.5, 0.5, 0)", "least_direct_gap_eV": 2.23, "least_direct_gap_at": "Γ", "band_gap_with_spin_orbit_eV": null}, "structure": {"cell": {"a": 11.45, "b": 7.21, "c": 10.912, "beta": 114.46}, "sites": [["Tl", "4e", 0, 0.4995, 0.25], ["Pu", "4a", 0, 0, 0], ["Cl", "4e", 0, 0.0307, 0.25], ["Cl", "8f", 0.118, 0.3109, 1.0364], ["Cl", "8f", 0.204, 0.1841, 0.6225]], "relaxed_in": "r²SCAN+rVV10", "starting_structure": "a calculated one from the Alexandria database"}, "ground_state": {"method": "r²SCAN+rVV10", "program": "dft", "energy_above_hull_meV_per_atom": 56, "band_gap_eV": 0.9, "band_gap_with_spin_orbit_eV": 0.91, "magnetic_order": "ferromagnetic", "kind_of_order_is_decided_in_this_method": false}, "notes_on_the_results": {"notes": ["Both edges belong to the majority spin.", "HSE06 with spin–orbit coupling isn't set up here for magnets. The change that the coupling makes in r²SCAN+rVV10 would leave a gap of 2.21 eV, but what it does to this partly filled shell there needn't hold in HSE06.", "The remaining notes are on the crystal's structure and ground state.", "The crystal's relaxation moved far from the starting structure.", "The ground state's moments on plutonium are the spins alone, without the orbital moments that spin–orbit coupling brings. The real moments on plutonium, and their order, may be quite different, or they may vanish.", "The magnetic order is undecided, since the lowest states are too close to rank with confidence.", "The gap depends on the order: in r²SCAN+rVV10 and on the same k-points, another state, with opposed spins and no net moment, has a gap that is 0.07 eV wider."]}, "run_times": {"this_property": ["HSE06 single point with band energies, 2 runs (14 atoms, 18 k-points, bands at 4 k-points, spin-polarised): 7.9 to 11 min each on 16 vCPUs (Intel Xeon).", "PBEsol+U single point, 2 runs (14 atoms, 9 k-points, spin-polarised): 22 to 35 s each on 4 vCPUs (Intel Xeon).", "PBEsol+U search for the lowest filling of the orbitals (14 atoms, 9 k-points, spin-polarised, light settings): 1.8 min on 4 vCPUs (Intel Xeon).", "Together these used 5.2 vCPU-hours."]}}